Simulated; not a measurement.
{"formula": "Ta3V8Au", "space_group": "P3m1", "property": "Bader charges", "method": {"name": "r²SCAN, with Bader's analysis of the density", "program": "our DFT code", "known_error": "In our tests on over 100 crystals, our DFT code's and VASP's mean charges of an element differed by 0.01 e in the median, and by about 0.3 e at most, in perchlorates, where our DFT code's match a calculation with all the electrons."}, "notes": ["Sites are numbered by element in the order of the structure's list, and are given only where an element's atoms differ by 0.05 e or more.", "A Bader charge is not an oxidation state: in a salt it's usually smaller, and in an alloy it also counts how the atoms share the space.", "Our own script averages the atoms' charges, and gives any maximum of the density on a bond between two like atoms of a non-metal or metalloid to those atoms.", "Electrons between the atoms, as in an electride, count as an atom's unless the density has a maximum there.", "The values leave out spin–orbit coupling.", "The remaining notes are on the crystal's structure and ground state.", "r²SCAN can give a metal moments that are too large, or that the real one lacks, and can choose the wrong order."], "caution": "The crystal's structure or ground state is in some doubt; see the notes after the results.", "structure": {"cell": {"a": 5.025, "c": 8.132}, "sites": [["Ta", "1a", 0, 0, 0], ["Ta", "1a", 0, 0, 0.3728], ["Ta", "1b", "1/3", "2/3", 0.495], ["V", "1c", "2/3", "1/3", 0.4385], ["V", "1c", "2/3", "1/3", 0.9372], ["V", "3d", 0.4999, 0.5001, 0.1838], ["V", "3d", 0.8373, 0.1627, 0.6842], ["Au", "1b", "1/3", "2/3", 0.874]], "relaxed_in": "r²SCAN", "starting_structure": "a calculated one from the Alexandria database"}, "values": {"mean_charges_e": {"Ta": 0.36, "V": 0.06, "Au": -1.55}, "charges_of_unlike_sites_e": {"Ta1": 0.36, "Ta2": 0.39, "Ta3": 0.32, "V1": 0.02, "V2": 0.08, "V3": 0.06, "V4": 0.07}, "mean_basin_volumes_Å3": {"Ta": 17.6, "V": 12.8, "Au": 22.7}}, "ground_state": {"method": "r²SCAN", "program": "our DFT code", "energy_above_hull_meV_per_atom": 82, "magnetic_order": "antiferromagnetic", "kind_of_order_is_decided_in_this_method": false}, "notes_on_the_results": {"notes": ["The remaining notes are on the crystal's structure and ground state.", "The magnetic order is undecided, since the lowest states are too close to rank with confidence."]}, "run_times": {"this_property": ["Our DFT code, r²SCAN single point with Bader charges (24 atoms, 300 k-points, spin-polarised): 2.1 min on 16 vCPUs (AMD EPYC)."]}}